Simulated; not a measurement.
{"formula": "AgInGeS3", "space_group": "Cmcm", "property": "band gap under pressure", "method": {"name": "r²SCAN, from cells of slightly less and more volume with the shape and atoms relaxed, at 0 K", "program": "dft", "known_error": "In our tests of r²SCAN on nine mostly stiff crystals without moments, the gap's dE/d ln V was on average 1.0 eV from the measured one and its dE/dP 7 meV per GPa, though a soft crystal's error per GPa can be many times that."}, "notes": ["The remaining notes are on the crystal's structure and ground state.", "r²SCAN puts Cu's and Ag's filled d levels too high, so such a compound's gap is typically 0.6 to 1.1 eV too narrow, and can close."], "caution": "Some of these results are doubtful; see the notes after them.", "structure": {"cell": {"a": 3.696, "b": 13.785, "c": 10.234}, "sites": [["Ag", "4c", 0, 0.3324, 0.25], ["In", "4a", 0, 0, 0], ["Ge", "4c", 0, 0.6694, 0.25], ["S", "4c", 0, 0.0527, 0.25], ["S", "8f", 0, 0.3693, 0.0187]], "relaxed_in": "r²SCAN", "starting_structure": "a calculated one from the Open Quantum Materials Database"}, "values": {"gap_slope_with_pressure_meV_per_GPa": -62.2, "gap_slope_with_log_volume_eV": 2.37, "least_direct_gap_slope_with_log_volume_eV": 2.41, "hydrostatic_bulk_modulus_GPa": 38.1}, "ground_state": {"method": "r²SCAN", "program": "dft", "energy_above_hull_meV_per_atom": 97, "band_gap_eV": 1.22, "magnetic_order": "none"}, "notes_on_the_results": {"notes": ["With 2% less and more volume (steps of 0.02 in ln V), and the shape and atoms relaxed, the pressure changes by +0.81 and −0.72 GPa, which is a bulk modulus of 38.1 GPa. Each 1% of volume changes a by 0.19%, b by 0.74% and c by 0.07%.", "The r²SCAN gap changes by −48 meV when squeezed and by +47 meV when stretched, so dE/d ln V is 2.37 eV and dE/dP is −62.2 meV per GPa.", "The least direct gap changes by −50 meV when squeezed and by +47 meV when stretched, so its dE/d ln V is 2.41 eV and its dE/dP is −63.3 meV per GPa.", "Its elastic constants didn't settle whether the structure is mechanically stable, and these results are for it with its symmetry kept."]}, "run_times": {"this_property": ["r²SCAN relaxation in a fixed cell, 6 runs (12 atoms, 160 k-points): from 8 s (3 steps) to 26 s (6 steps) on 16 vCPUs, summing to 1.7 min.", "r²SCAN single point with band energies, 3 runs (12 atoms, 48 k-points, bands at 31 k-points): 17 s each on 4 vCPUs (Intel Xeon), summing to 51 s.", "Together these used 31 vCPU-minutes."]}}